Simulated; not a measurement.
{"formula": "TlPb2AlF8", "space_group": "P-1", "property": "relaxed structure and formation energy", "method": {"name": "r²SCAN", "program": "dft", "known_error": "On oxides and halides in our tests, it missed measured formation enthalpies by 0.07 eV per atom and volumes by 1% on average. Its competing phases and elements may have used any of our builds. Put on one zero, their energies agreed within 0.13 meV per atom in nine of ten, but about one magnetic run in fifty ended in another state."}, "notes": ["The values with spin–orbit coupling rest on a further run, with no atom moved. All the others leave it out. In our tests on four compounds of Pb, formation energies lay 0.12 eV per atom below measured enthalpies on average without the coupling, and 0.03 below with it.", "The hull is built from a list of measured and predicted phases of these elements, in the same method. Most of those were relaxed by a learned potential and then loosely by DFT, which in a few left the potential's cell as it was.", "Without spin–orbit coupling, which lowers free atoms of Tl, Pb, Bi and Po, the cohesive energy is too high.", "A label such as F1 counts that element's sites, in the structure's order.", "The formation energy is relative to hcp Tl, fcc Pb, fcc Al and F₂ molecules.", "Our list of phases has no other structure of this formula, so none was compared.", "Without spin–orbit coupling, the gap in r²SCAN of a halide of Tl or Pb is typically about 10% too narrow.", "With spin–orbit coupling a gap in r²SCAN is usually too narrow, so it needn't be nearer the real one than the gap without."], "caution": "Some of these results are doubtful; see the notes after them.", "values": {"formation_energy_eV_per_atom": -2.866, "energy_above_hull_meV_per_atom": 44, "cohesive_energy_eV_per_atom": 4.39, "band_gap_eV": 4.6, "gap_is_direct": true, "least_direct_gap_eV": 4.6, "density_g_per_cm3": 7.0, "volume_Å3_per_atom": 15.77, "magnetic_order": "none", "formation_energy_with_spin_orbit_eV_per_atom": -2.789, "band_gap_with_spin_orbit_eV": 4.33, "least_direct_gap_with_spin_orbit_eV": 4.34, "dimensions_of_bonding": 3, "is_polar": false, "nearest_neighbours_Å": {"Al–F": 1.8, "Pb–F": 2.3, "Tl–F": 2.65}, "neighbours": {"Tl": "8 F (2 at 2.65 and 6 at 3.00 to 3.07 Å, the nearest two 180° apart) [4 more F at 3.36 to 3.45 Å]", "Pb": "6 F at 2.30 to 2.71 Å [1 more F at 3.01 Å]", "Al": "6 F (2 at 1.80, 2 at 1.81 and 2 at 1.84 Å) [AlF₆ octahedron]", "F1": "1 Al at 1.81 Å, 2 Pb at 2.58 and 2.71 Å and 1 Tl at 3.00 Å", "F2 and F3": "1 Al at 1.80 to 1.84 Å, 1 Pb at 2.38 to 2.60 Å (Al–F–Pb 106 to 175°) and 1 Tl at 3.06 to 3.07 Å", "F4": "2 Pb at 2.30 and 2.35 Å (112° apart) and 1 Tl at 2.65 Å"}, "shortest_distances_of_other_pairs_Å": {"Pb–Al": 3.39, "Pb–Pb": 3.68, "Tl–Al": 3.7, "Tl–Pb": 3.95}, "lowest_mixture_of_other_formulas": [{"formula": "Pb3Al2F12", "space_group": "P2_1/c", "share_of_atoms": 0.472, "formation_energy_eV_per_atom": -3.201, "structure_is_from": "the Materials Project"}, {"formula": "Tl3AlF6", "space_group": "Pnma", "share_of_atoms": 0.278, "formation_energy_eV_per_atom": -2.735, "structure_is_by_analogy": true}, {"formula": "PbF2", "space_group": "Fm-3m", "share_of_atoms": 0.25, "formation_energy_eV_per_atom": -2.557, "structure_is_from": "the Materials Project"}], "energy_above_that_mixture_meV_per_atom": 44}, "structure": {"cell": {"a": 5.086, "b": 5.494, "c": 7.401, "alpha": 98.91, "beta": 112.09, "gamma": 85.42}, "sites": [["Tl", "1a", 0, 0, 0], ["Pb", "2i", 0.4281, 0.4869, 0.7238], ["Al", "1b", 0, 0, 0.5], ["F", "2i", 0.0729, 0.259, 0.4036], ["F", "2i", 0.3087, 0.0789, 0.7288], ["F", "2i", 0.2191, 0.7995, 0.3954], ["F", "2i", 0.2325, 0.5548, -0.0387]], "relaxed_in": "r²SCAN", "before_relaxation": {"source": "a calculated one from the Alexandria database", "space_group": "P-1", "cell": {"a": 5.205, "b": 5.395, "c": 7.624, "alpha": 92.76, "beta": 90.45, "gamma": 91.98}, "sites": [["Tl", "1a", 0, 0, 0], ["Pb", "2i", 0.4842, 0.5042, 0.7342], ["Al", "1b", 0, 0, 0.5], ["F", "2i", 0.1639, 0.1919, 0.339], ["F", "2i", 0.2201, 0.1229, 0.6782], ["F", "2i", 0.2234, 0.7463, 0.4503], ["F", "2i", 0.2897, 0.6195, 0.0266]]}}, "notes_on_the_results": {"notes": ["DFT reaches this structure both by itself and after a learned potential has taken the relaxation's first steps. No distortion of lower symmetry was looked for, except any that an order of spins or orbitals brings, so the crystal may be unstable against one.", "The crystal's relaxation moved far from the starting structure.", "Through its 8 F, Tl shares faces with 2 Al, edges with 4 Pb, and corners with 4 Pb. Through its 6 F, Pb shares edges with 2 Tl, 2 Pb and 1 Al, and corners with 2 Tl and 2 Al. Through its 6 F, Al shares faces with 2 Tl, edges with 2 Pb, and corners with 4 Pb.", "No moments survive from a start with parallel spins.", "The band gap is direct, at the zone-boundary point k = (0, 0.5, −0.5). The valence bands are as high at a point near k = (0.1, −0.34, 0.09), to within 0.01 eV. Here k is in the reciprocal axes of the conventional cell."]}, "run_times": {"relaxation_and_ground_state": ["The learned potential PET-MAD, first guess at the structure, which DFT may not use (12 atoms): 13 s on 4 vCPUs (Intel Xeon).", "r²SCAN single point, 3 runs (12 atoms): from 8 s (32 k-points) to 21 s (48 k-points, spin-polarised) on 4 vCPUs (Intel Xeon), summing to 50 s.", "r²SCAN relaxation, 3 runs (12 atoms): from 7 s (240 k-points, 2 steps) to 14 s (32 k-points, 11 steps) on 16 vCPUs, summing to 34 s.", "r²SCAN relaxation (12 atoms, 32 k-points, 6 steps): 18 s on 4 vCPUs (Intel Xeon).", "r²SCAN single point with band energies (12 atoms, 60 k-points, bands at 190 k-points): 5 s on 16 vCPUs (AMD EPYC).", "r²SCAN single point with band energies, 2 runs (12 atoms, 60 k-points): 13 s (bands at 30 k-points) and 19 s (bands at 53 k-points) on 4 vCPUs (Intel Xeon).", "r²SCAN+SOC single point with band energies, 2 runs (12 atoms, 32 k-points): 12 s (bands at 13 k-points) and 14 s (with a search for the band edges over many further k-points) on 16 vCPUs (Intel Xeon).", "Together these used 25 vCPU-minutes."]}}